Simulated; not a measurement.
{"formula": "Rb2(N3)I", "space_group": "P4/mbm", "property": "phonon spectrum", "method": {"name": "harmonic phonons by finite displacements in r²SCAN+rVV10", "program": "The DFT code for the forces and phonopy 4.13 for the interpolation, with our own scripts for the force constants and sums", "known_error": "In our tests of r²SCAN on insulators without moments, the highest optical frequency at Γ, without any longitudinal shift, was typically 1.3% from the measured one (91 crystals) and the entropy at 298 K 1.2% (62), with nine in ten within about 6 and 4%, but one soft polar mode was 30% too low."}, "notes": ["The force constants are from frozen waves at 10 distinct wavevectors, on a superlattice that is at least 23 Å across.", "The LO–TO splitting is from Born charges and ε∞ found by perturbation theory with r²SCAN.", "The optical frequencies at Γ are without the shift of the longitudinal modes.", "The sums over the modes are given whether or not the crystal survives to each temperature, and leave out anharmonicity and thermal expansion.", "An instability between the calculated wavevectors could be missed, as could a weak one to a uniform strain.", "The Debye temperature is that of a Debye spectrum with the same mean frequency, and can lie far from the usual one, which rests on the sound waves.", "The dispersion's lines are in the reciprocal axes of the conventional cell, and run from Γ up to the wave that doubles the primitive cell. A point with * is interpolated, which is least sure for the lowest branches, and can make a real mode imaginary. At ζ = 0 the longitudinal modes have their shift for that direction.", "The values leave out spin–orbit coupling.", "The remaining notes are on the crystal's structure and ground state.", "r²SCAN makes azides too stable beside N₂. So an azide can seem stable though the real one would release energy by giving off N₂.", "The gap in r²SCAN+rVV10 is typically 20 to 30% too narrow, by our tests.", "With spin–orbit coupling a gap in r²SCAN+rVV10 is usually too narrow, so it needn't be nearer the real one than the gap without."], "structure": {"cell": {"a": 6.218, "c": 7.924}, "sites": [["Rb", "4e", 0, 0, 0.2631], ["N", "2c", 0, 0.5, 0.5], ["N", "4h", 0.1339, 0.6339, 0.5], ["I", "2d", 0, 0.5, 0]], "relaxed_in": "r²SCAN+rVV10", "starting_structure": "a calculated one from the Materials Project"}, "values": {"has_imaginary_modes": false, "highest_frequency_cm-1": 2129, "optical_frequencies_at_gamma_cm-1": [53, 59, 59, 61, 61, 64, 66, 66, 74, 74, 75, 87, 87, 87, 107, 111, 111, 122, 142, 156, 156, 161, 161, 165, 219, 657, 658, 664, 664, 1364, 1365, 2106, 2106], "highest_longitudinal_frequency_at_gamma_cm-1": 2129, "frequencies_at_zone_boundary_cm-1": {"Z": [33, 33, 38, 38, 54, 56, 59, 59, 60, 74, 74, 75, 75, 75, 80, 86, 86, 110, 110, 110, 123, 156, 156, 160, 160, 165, 175, 218, 658, 658, 664, 664, 1364, 1365, 2107, 2107], "X": [42, 42, 44, 44, 58, 58, 64, 64, 67, 67, 75, 75, 78, 78, 78, 78, 96, 96, 122, 122, 130, 130, 147, 147, 167, 167, 197, 197, 657, 657, 665, 665, 1364, 1364, 2121, 2121], "M": [48, 48, 51, 51, 57, 57, 58, 58, 61, 61, 66, 66, 70, 70, 93, 93, 101, 101, 107, 107, 130, 130, 158, 158, 172, 172, 185, 185, 657, 657, 664, 664, 1365, 1365, 2125, 2125], "R": [49, 49, 49, 49, 52, 52, 60, 60, 74, 74, 76, 76, 79, 79, 81, 81, 89, 89, 120, 120, 131, 131, 146, 146, 167, 167, 194, 194, 657, 657, 665, 665, 1364, 1364, 2120, 2120], "A": [50, 50, 54, 54, 55, 55, 57, 57, 63, 63, 78, 78, 78, 78, 85, 85, 93, 93, 107, 107, 129, 129, 158, 158, 171, 171, 185, 185, 657, 657, 664, 664, 1364, 1364, 2126, 2126]}, "dispersion_cm-1": {"(ζ, 0, 0)": {"ζ = 0": [0, 0, 0, 53, 59, 59, 61, 61, 64, 66, 70, 74, 74, 75, 87, 87, 87, 107, 111, 122, 136, 142, 156, 161, 161, 164, 165, 219, 657, 658, 664, 665, 1364, 1365, 2106, 2129], "ζ = 1/4*": [23, 25, 40, 52, 55, 59, 60, 64, 64, 70, 71, 73, 74, 76, 83, 84, 90, 103, 114, 125, 130, 137, 152, 153, 163, 165, 179, 212, 657, 658, 664, 665, 1364, 1365, 2112, 2127], "ζ = 1/2": [42, 42, 44, 44, 58, 58, 64, 64, 67, 67, 75, 75, 78, 78, 78, 78, 96, 96, 122, 122, 130, 130, 147, 147, 167, 167, 197, 197, 657, 657, 665, 665, 1364, 1364, 2121, 2121]}, "(ζ, ζ, 0)": {"ζ = 0": [0, 0, 0, 53, 59, 59, 61, 61, 64, 66, 70, 74, 74, 75, 87, 87, 87, 107, 111, 122, 136, 142, 156, 161, 161, 164, 165, 219, 657, 658, 664, 665, 1364, 1365, 2106, 2129], "ζ = 1/4": [31, 32, 51, 56, 57, 59, 59, 62, 63, 64, 69, 71, 76, 76, 78, 90, 92, 103, 108, 126, 126, 134, 152, 160, 166, 168, 178, 205, 657, 658, 664, 665, 1364, 1365, 2115, 2128], "ζ = 1/2": [48, 48, 51, 51, 57, 57, 58, 58, 61, 61, 66, 66, 70, 70, 93, 93, 101, 101, 107, 107, 130, 130, 158, 158, 172, 172, 185, 185, 657, 657, 664, 664, 1365, 1365, 2125, 2125]}, "(0, 0, ζ)": {"ζ = 0": [0, 0, 0, 53, 59, 59, 61, 61, 64, 66, 66, 74, 74, 86, 87, 87, 87, 107, 111, 111, 122, 156, 156, 161, 161, 165, 175, 219, 658, 658, 664, 664, 1364, 1365, 2106, 2106], "ζ = 1/4*": [18, 18, 30, 51, 51, 55, 59, 59, 68, 71, 71, 74, 74, 77, 85, 86, 86, 110, 111, 111, 123, 156, 156, 161, 161, 165, 175, 219, 658, 658, 664, 664, 1364, 1365, 2107, 2107], "ζ = 1/2": [33, 33, 38, 38, 54, 56, 59, 59, 60, 74, 74, 75, 75, 75, 80, 86, 86, 110, 110, 110, 123, 156, 156, 160, 160, 165, 175, 218, 658, 658, 664, 664, 1364, 1365, 2107, 2107]}}, "density_of_states": {"bin_width_cm-1": 200, "percent_of_modes": [76, 2, 0, 11, 0, 0, 6, 0, 0, 0, 6]}, "mean_frequency_cm-1": 342, "mean_frequency_by_element_cm-1": {"Rb": 74, "N": 615, "I": 61}, "debye_temperature_of_the_mean_frequency_K": 657, "widest_gap_cm-1": 741, "branch_groups": [{"branches": 28, "range_cm-1": [0, 219], "kinetic_energy_percent": {"Rb": 43, "N": 36, "I": 21}}, {"branches": 4, "range_cm-1": [657, 665], "kinetic_energy_percent": {"N": 100}}, {"branches": 2, "range_cm-1": [1364, 1365], "kinetic_energy_percent": {"N": 100}}, {"branches": 2, "range_cm-1": [2106, 2129], "kinetic_energy_percent": {"N": 100}}], "zero_point_energy_meV_per_atom": 63.7, "vibrational_free_energy_meV_per_atom": {"50 K": 62, "100 K": 56, "200 K": 32, "298 K": -2, "600 K": -144, "1000 K": -386}, "vibrational_entropy_J_per_K_mol_atoms": {"50 K": 7.3, "100 K": 16.9, "200 K": 29.2, "298 K": 37.1, "600 K": 52.0, "1000 K": 63.8}, "isochoric_heat_capacity_J_per_K_mol_atoms": {"50 K": 11.1, "100 K": 16.2, "200 K": 19.0, "298 K": 20.3, "600 K": 22.4, "1000 K": 23.6}, "isochoric_specific_heat_at_298_K_J_per_g_K": 0.359, "mean_on_site_force_constant_N_per_m": {"Rb": 31, "N": 673, "I": 30}, "rms_displacement_along_one_axis_at_298_K_Å": {"Rb": 0.15, "N": 0.151, "I": 0.146}, "rms_displacement_along_one_axis_at_0_K_Å": {"Rb": 0.055, "N": 0.075, "I": 0.049}, "rms_displacement_by_axis_at_298_K_Å": {"Rb": {"c": 0.145, "perpendicular to c": 0.153}, "N": {"c": 0.165, "perpendicular to c": 0.144}, "I": {"c": 0.153, "perpendicular to c": 0.142}}}, "ground_state": {"method": "r²SCAN+rVV10", "program": "dft", "energy_above_hull_meV_per_atom": 0, "magnetic_order": "none"}, "notes_on_the_results": {"notes": ["The zone's boundary is listed only where a wave doubles the cell. The softest mode there has 63% of its kinetic energy on I and 36% on Rb, and moves the atoms mostly perpendicular to c. I moves furthest."]}, "run_times": {"this_property": ["r²SCAN+rVV10 single point, 9 runs (12 atoms, 32 k-points): 9 to 18 s each on 4 vCPUs (AMD EPYC), summing to 2.3 min.", "r²SCAN+rVV10 single point, 51 runs: from 10 s (24 atoms, 16 k-points) to 28 s (48 atoms, 8 k-points) on 16 vCPUs (AMD EPYC), summing to 14 min.", "r²SCAN DFPT permittivity and Born charges with their ground state (12 atoms, 36 k-points, further k-points of its own for the field's response): 12 s on 16 vCPUs (AMD EPYC).", "phonopy, phonon spectrum and thermal properties from given force constants (12 atoms): 2 s on 4 vCPUs (Intel Xeon).", "phonopy, phonon density of states from given force constants (12 atoms): 1 s on 4 vCPUs (Intel Xeon).", "phonopy, phonon dispersion from given force constants (12 atoms): 1 s on 4 vCPUs (Intel Xeon).", "Together these used 4.1 vCPU-hours."]}}